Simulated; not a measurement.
{"formula": "Y3NS3", "space_group": "Pnma", "property": "effective masses", "method": {"name": "r²SCAN without spin–orbit coupling or phonons, as the bare bands' conductivity masses, averaged over each edge's carriers at 300 K", "program": "The DFT code and BoltzTraP2 26.3.1", "known_error": "In our tests against HSE06 with spin–orbit coupling, r²SCAN's mean masses were 8% off for the electrons of 12 semiconductors and 13% off for the holes of nine, which were mostly too light."}, "notes": ["A carrier's mass is the harmonic mean over directions.", "The distance to the next band is the least at one k-point, among the states within 0.1 eV of the edge.", "The remaining notes are on the crystal's structure and ground state.", "The gap in r²SCAN is typically 20 to 30% too narrow, by our tests."], "caution": "The crystal's structure or ground state is in some doubt; see the notes after the results.", "structure": {"cell": {"a": 11.947, "b": 3.82, "c": 12.906}, "sites": [["Y", "4c", 0.0486, 0.25, 0.1419], ["Y", "4c", 0.0644, 0.25, 0.6324], ["Y", "4c", 0.2101, 0.25, 0.8589], ["N", "4c", 0.033, 0.25, 0.798], ["S", "4c", 0.0947, 0.25, 0.4033], ["S", "4c", 0.2764, 0.25, 0.1919], ["S", "4c", 0.3673, 0.25, 0.4904]], "relaxed_in": "r²SCAN", "starting_structure": "a calculated one from the Alexandria database"}, "values": {"electron_mass_mₑ": 0.56, "electron_masses_by_direction_mₑ": {"along b": 0.28, "along c": 0.96, "along a": 1.3}, "electron_density_of_states_mass_mₑ": 0.68, "effective_density_of_conduction_states_at_300_K_per_cm3": 1.4e+19, "conduction_bottom_at": "Γ", "distance_to_the_next_conduction_band_eV": 0.26, "hole_mass_mₑ": 1.4, "hole_masses_by_direction_mₑ": {"along c": 0.83, "along a": 2.2, "along b": 2.3}, "hole_density_of_states_mass_mₑ": 1.8, "effective_density_of_valence_states_at_300_K_per_cm3": 6.3e+19, "valence_top_at": "Γ", "distance_to_the_next_valence_band_eV": 0.0}, "ground_state": {"method": "r²SCAN", "program": "dft", "energy_above_hull_meV_per_atom": 9, "magnetic_order": "none"}, "notes_on_the_results": {"notes": ["The remaining notes are on the crystal's structure and ground state.", "Learned potentials relaxed some other structures of this formula and put them higher, and DFT didn't calculate them, so one may still be lower."]}, "run_times": {"this_property": ["r²SCAN single point with band energies, 6 runs (28 atoms, 20 k-points): from 12 s (bands at 28 k-points) to 58 s (bands at 320 k-points) on 16 vCPUs (AMD EPYC), summing to 3.8 min.", "BoltzTraP2, band interpolation and Boltzmann transport (28 atoms, 10 bands, 596 irreducible k-points): 9 s on 4 vCPUs (Intel Xeon).", "Together these used 61 vCPU-minutes."]}}